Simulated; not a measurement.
{"formula": "PtSn", "space_group": "P6_3/mmc", "property": "relaxed structure and ground state", "method": {"name": "OFR2", "program": "VASP 6.6.1", "in_general": "The crystal is relaxed with density functional theory in VASP, a plane-wave PAW code, using OFR2, a meta-GGA functional that takes the density's Laplacian in place of the orbitals' kinetic energy, with spin. DFT starts from a learned potential's guess (PET-MAD or PET-OMat) where that lies near the starting structure, and from the starting structure too where the guess goes far. A few collinear magnetic orders are tried wherever a moment survives, and the relaxation keeps the starting symmetry unless such an order lowers it. All this is at 0 K, for perfectly ordered crystals, without zero-point energy, spin–orbit coupling, a Hubbard U or long-range dispersion forces. VASP gives the energies, forces and stresses, and our own optimiser moves the atoms and the cell, with the stress corrected for the finite cutoff. In our tests 14 of 17 magnets with up to four atoms gave a result, for 4 to 38 core-hours each, and most larger ones hadn't after three hours on 16 CPUs. Its stress missed its energy's slope by enough to move the volumes of elemental H, Mn and Fe by 4 to 5%, and its forces on Zr were noisy by up to 0.08 eV/Å. Two elements that it doesn't take here converged in it to energies that seem too low by over 0.1 eV per atom, and a compound could do the same.", "caveats": ["In our tests this functional took one or more elements, which it isn't run on, to energies that seem too low by over 0.1 eV per atom. A compound could do the same."]}, "structure": {"cell": {"a": 4.122, "c": 5.447}, "sites": [["Pt", "2a", 0, 0, 0], ["Sn", "2c", "1/3", "2/3", 0.25]], "relaxed_in": "OFR2", "starting_structure": "a measured one from the Crystallography Open Database", "before_relaxation": {"space_group": "P6_3/mmc", "cell": {"a": 4.108, "c": 5.45}, "sites": [["Pt", "2a", 0, 0, 0], ["Sn", "2c", "1/3", "2/3", 0.25]]}}, "values": {"volume_Å3_per_atom": 20.04, "density_g_per_cm3": 13.0, "formation_energy_eV_per_atom": -0.605, "band_gap_eV": 0.0, "magnetic_order": "none"}, "measured": ["Measured at an unlisted temperature: a = 4.108 Å and c = 5.450 Å (Durussel et al., Journal of Alloys and Compounds 215, 175, 1994; COD 1539840). The relaxed volume is 0.6% larger."], "notes_on_the_results": {"notes": ["Relaxed PtSn: space group P6_3/mmc, 4 atoms in the primitive cell, 20.04 Å³ per atom, 13.00 g/cm³", "Neighbours: Pt has 2 Pt at 2.72 Å and 6 Sn at 2.74 Å. Sn has 6 Pt at 2.74 Å. The shortest Sn–Sn distance is 3.62 Å.", "Formation energy: −0.605 eV per atom, from fcc Pt (space group Fm-3m) and grey Sn (space group Fd-3m).", "Magnetism: no moments. No lower state came from starting with parallel spins.", "Band gap (OFR2): none, so it is a metal. The density of states at the Fermi level, averaged over about 0.1 eV, is 0.36 per eV per atom."]}, "run_times": {"this_calculation": ["VASP, OFR2 single point, 3 runs (4 atoms, light settings): from 60 s (384 k-points) to 2.1 min (384 k-points, spin-polarised) on 4 vCPUs (AMD EPYC), summing to 4.2 min.", "The learned potential PET-OMat, finite-difference Hessian to precondition DFT's relaxation, 2 runs (4 atoms): 10 to 14 s each on 4 vCPUs.", "VASP, OFR2 relaxation (4 atoms, 294 k-points, 3 steps): 2.6 min on 4 vCPUs (AMD EPYC).", "VASP, OFR2 relaxation (4 atoms, 1,690 k-points, 4 steps): 4.2 min on 16 vCPUs (AMD EPYC).", "VASP, OFR2 single point with band energies (4 atoms, 700 k-points, bands at 146 k-points): 2.4 min on 16 vCPUs (AMD EPYC).", "Together these used 2.2 vCPU-hours."]}}